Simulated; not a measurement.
{"material": "amorphous SiO₂/largely crystalline HfO₂ with an oxide layer of 50% Li and 50% Mg", "family": "dipole layers between amorphous silica and largely crystalline hafnia", "design": {"dopant": "Li", "codopant": "Mg", "share": 50}, "added_cations_1e14_per_cm2": {"Li": 3.63, "Mg": 3.63}, "method": "Learned potentials made this structure. NEP89 quenched the two films, and PET-MAD relaxed them, and then, with every mass set to 25 u, melted the middle of the stack at 5000 K, held it at 3200 K for 4.5 ps, cooled it to 1400 K in 9 ps and then to 100 K, and relaxed it. r²SCAN at 500 eV (PAW, Γ point, dipole correction) then relaxed it for up to 12 steps, towards 0.12 eV/Å. Atoms tagged 0 stayed where the potentials put them, and those tagged 2 moved as one body. The undoped stacks' and crystalline oxides' values were calculated beforehand in the DFT code, with the same PAW files. A threshold shift is the vacuum step of a blank, which is the same stack with a layer of HfO₂, less this stack's.", "check_against_measurements": "This method missed its check: for six elements, differences between mean shifts were 0.32 V off, where 0.25 was allowed and predicting no change gives 0.44. That supports a large change's direction, and not its size. The other quantities are unchecked. No measured shift was compared for Li.", "limits": "There is no silicon channel, gate metal or fixed charge, and the layer was put at the interface by hand. The potentials have no explicit long-range electrostatics. PET-MAD's energies favour large dipoles more than r²SCAN's do, so it probably exaggerates differences between layers. The slab's free faces can set its gap. The melt's height is fixed by an assumed volume for each oxide, which the added thickness mostly repeats.", "note": "This is one small glass. Its step scatters from glass to glass by 0.6 to 1.2 V, depending on the layer, so only the mean of many is a prediction. A state's shares are as the DFT code divides it among the atoms, and another division would give other shares.", "zero_of_the_shifts": "The blank only adds HfO₂ to HfO₂, which should shift nothing, yet its vacuum step lies 0.26 ± 0.05 V from that of the stack with no layer, for an unknown cause. So the zero of these shifts is unsure by about that much, and those from the blank were mostly more negative than the measured ones.", "threshold_shift_of_all_cells_V": {"mean": -0.678, "standard_error": 0.085, "cells": 128, "mean_from_the_stack_with_no_layer": -0.414}, "r2SCAN": {"vacuum_step_hafnia_less_silica_eV": -1.823, "slab_gap_eV": 3.871, "highest_filled_state_shares": {"O": 0.94, "Si": 0.04, "Hf": 0.0, "Mg": 0.0, "Li": 0.02}, "lowest_empty_state_shares": {"O": 0.39, "Si": 0.0, "Hf": 0.61, "Mg": 0.0, "Li": 0.0}, "threshold_shift_V": 0.046, "largest_force_left_eV_per_angstrom": 0.071, "dopants": {"Li": {"effective_coordination_number": 2.86, "oxygen_bond_angstrom": 1.969, "share_of_its_oxygens_on_Si": 0.77, "share_of_its_oxygens_on_Hf": 0.62}, "Mg": {"effective_coordination_number": 4.19, "oxygen_bond_angstrom": 2.028, "share_of_its_oxygens_on_Si": 0.5, "share_of_its_oxygens_on_Hf": 0.71}}, "Si_O_Si_bridges": 41, "oxygens_on_one_Si": 14, "O_O_bonds": 0}, "structure_from_the_learned_potentials": {"cell_angstrom": [10.5, 10.5, 28.0], "elements": "O O Si O Si Si Si O O O O Si O O O O O O O Si O Si O Si O Si Si O O Si O Si O O O O O Si O O Si O Si Si O O Si O O O O Si Si O O O Si O Si O O O O O O O O Si O Si Si O O O O O Hf O O Hf Hf Hf O O Hf O O O O O Hf O O Hf Hf Hf Hf O O O O O Hf O Hf O O O Hf O O O O O O O Hf Hf Hf Hf Hf O Hf Hf O O O O O O Hf O O Hf O O O Hf O O Hf O O O Mg O Li O Li O Mg Li Mg O Li O O Mg", "tags": "10101110010010010110101010010010010000111011101000000100111001110110001011212111111121122221121212111121122121122222111111212111111121111221111111111111111111", "positions_angstrom": [[3.546, 1.048, 9.855], [4.858, 1.587, 7.61], [4.962, 6.85, 9.485], [4.294, 5.002, 6.688], [9.236, 1.024, 13.774], [3.107, 0.355, 11.269], [6.055, 5.241, 14.068], [9.667, 4.363, 6.093], [8.791, 8.791, 8.236], [5.323, 5.531, 15.518], [9.619, 6.216, 7.756], [8.195, 3.984, 6.714], [4.16, 5.879, 10.49], [8.882, 0.385, 5.141], [7.023, 5.058, 6.357], [10.152, 3.418, 10.322], [2.601, 3.229, 5.877], [3.453, 2.084, 14.114], [7.657, 2.499, 10.505], [2.325, 1.642, 5.978], [5.694, 8.136, 16.378], [7.65, 1.052, 5.987], [2.41, 9.454, 11.415], [9.894, 7.629, 8.492], [6.06, 8.903, 12.838], [5.708, 5.776, 6.945], [1.197, 8.036, 6.217], [9.797, 6.217, 12.495], [0.794, 8.129, 7.814], [0.125, 5.529, 6.662], [5.69, 8.072, 10.285], [8.999, 10.402, 8.242], [2.305, 1.253, 7.581], [5.168, 5.749, 12.833], [0.942, 1.291, 5.235], [7.701, 0.554, 7.539], [5.988, 5.991, 8.533], [3.509, 1.893, 8.487], [7.118, 10.295, 10.919], [7.947, 7.762, 11.557], [3.812, 5.437, 12.001], [0.524, 9.231, 5.364], [6.706, 8.759, 11.33], [4.943, 9.951, 13.48], [1.27, 3.444, 13.384], [8.339, 3.732, 8.31], [2.61, 2.712, 12.898], [3.242, 3.494, 8.497], [4.696, 9.592, 7.053], [5.389, 7.23, 6.284], [7.774, 2.646, 5.934], [4.857, 0.524, 6.352], [4.173, 8.086, 6.961], [8.228, 5.242, 10.532], [3.883, 7.493, 8.455], [3.593, 0.827, 5.368], [8.673, 3.754, 9.918], [7.361, 6.246, 14.269], [8.992, 6.547, 11.154], [1.544, 5.079, 7.322], [6.196, 0.616, 5.454], [4.467, 0.384, 12.204], [3.53, 3.822, 12.111], [9.98, 7.275, 10.065], [0.556, 6.672, 5.596], [9.284, 0.515, 9.71], [2.542, 6.252, 12.591], [10.387, 0.167, 5.721], [2.803, 8.039, 6.1], [2.924, 4.26, 7.092], [8.202, 1.013, 10.827], [10.269, 0.291, 7.332], [5.08, 2.931, 19.579], [8.506, 1.079, 20.067], [6.132, 4.678, 21.035], [5.181, 2.728, 16.465], [1.857, 6.424, 22.012], [5.081, 6.432, 19.537], [2.587, 6.689, 16.438], [1.65, 6.373, 18.196], [0.226, 3.15, 15.181], [7.04, 2.888, 15.817], [1.911, 9.78, 16.27], [8.562, 8.114, 20.038], [9.542, 1.176, 21.79], [7.643, 9.82, 18.384], [0.637, 8.228, 18.748], [6.13, 1.178, 21.042], [8.328, 2.926, 22.136], [3.187, 8.176, 21.973], [7.02, 6.43, 20.417], [6.358, 3.642, 14.006], [0.593, 8.076, 14.17], [1.858, 9.922, 22.015], [4.125, 8.183, 20.12], [7.021, 2.927, 20.417], [1.572, 9.975, 18.317], [8.326, 6.42, 22.132], [7.618, 6.512, 18.29], [10.119, 6.382, 17.493], [9.976, 9.892, 17.204], [4.454, 10.297, 16.663], [9.544, 4.676, 21.777], [3.749, 8.998, 14.119], [9.114, 4.65, 18.082], [3.183, 1.174, 21.963], [0.106, 2.918, 21.073], [8.802, 2.432, 14.478], [7.021, 9.928, 20.42], [8.523, 4.778, 20.031], [2.592, 6.467, 20.112], [8.326, 9.922, 22.142], [0.105, 6.423, 21.076], [0.104, 9.922, 21.085], [6.13, 8.178, 21.044], [0.818, 4.671, 22.849], [4.085, 4.675, 20.071], [4.116, 1.192, 20.116], [3.725, 1.531, 16.111], [1.588, 2.903, 18.304], [6.924, 6.58, 16.337], [2.599, 2.902, 20.154], [9.543, 8.176, 21.785], [9.177, 8.121, 18.059], [3.185, 4.678, 21.961], [3.176, 8.371, 18.263], [0.48, 1.183, 18.706], [5.083, 9.944, 19.588], [9.951, 2.911, 17.104], [7.789, 2.902, 18.496], [3.654, 8.45, 16.24], [3.047, 1.297, 18.18], [0.817, 1.176, 22.859], [8.916, 1.146, 18.071], [8.749, 10.078, 14.298], [3.06, 4.646, 18.242], [1.966, 2.789, 16.279], [1.856, 2.923, 22.01], [0.816, 8.17, 22.857], [10.475, 5.029, 14.915], [0.079, 9.579, 15.256], [7.831, 4.62, 16.435], [0.574, 4.579, 18.775], [2.59, 9.995, 20.145], [2.214, 8.211, 12.895], [9.122, 1.094, 12.174], [0.459, 1.918, 10.759], [7.636, 1.108, 16.496], [5.29, 2.112, 13.323], [8.54, 7.856, 15.97], [9.428, 6.615, 14.442], [3.754, 5.05, 16.487], [6.387, 10.065, 16.728], [0.3, 0.954, 14.379], [7.502, 8.686, 14.126], [5.681, 0.46, 14.486], [2.118, 1.563, 11.848], [0.881, 5.327, 13.085]]}, "structure_after_r2SCAN": {"cell_angstrom": [10.5, 10.5, 28.0], "elements": "O O Si O Si Si Si O O O O Si O O O O O O O Si O Si O Si O Si Si O O Si O Si O O O O O Si O O Si O Si Si O O Si O O O O Si Si O O O Si O Si O O O O O O O O Si O Si Si O O O O O Hf O O Hf Hf Hf O O Hf O O O O O Hf O O Hf Hf Hf Hf O O O O O Hf O Hf O O O Hf O O O O O O O Hf Hf Hf Hf Hf O Hf Hf O O O O O O Hf O O Hf O O O Hf O O Hf O O O Mg O Li O Li O Mg Li Mg O Li O O Mg", "tags": "10101110010010010110101010010010010000111011101000000100111001110110001011212111111121122221121212111121122121122222111111212111111121111221111111111111111111", "positions_angstrom": [[3.548, 1.092, 9.873], [4.858, 1.587, 7.61], [4.985, 6.885, 9.468], [4.294, 5.002, 6.688], [9.19, 1.255, 13.764], [3.092, 0.458, 11.298], [6.019, 5.512, 14.113], [9.667, 4.363, 6.093], [8.791, 8.791, 8.236], [5.324, 5.811, 15.58], [9.619, 6.216, 7.756], [8.195, 3.984, 6.714], [4.199, 5.96, 10.519], [8.882, 0.385, 5.141], [7.023, 5.058, 6.357], [10.106, 3.565, 10.406], [2.601, 3.229, 5.877], [3.494, 2.246, 14.154], [7.629, 2.571, 10.49], [2.325, 1.642, 5.978], [5.62, 8.454, 16.361], [7.65, 1.052, 5.987], [2.368, 9.572, 11.438], [9.894, 7.629, 8.492], [5.952, 8.901, 12.738], [5.708, 5.776, 6.945], [1.197, 8.036, 6.217], [9.716, 6.294, 12.476], [0.794, 8.129, 7.814], [0.125, 5.529, 6.662], [5.72, 8.159, 10.171], [8.999, 10.402, 8.242], [2.305, 1.253, 7.581], [5.065, 5.96, 12.914], [0.942, 1.291, 5.235], [7.701, 0.554, 7.539], [5.988, 5.991, 8.533], [3.509, 1.893, 8.487], [7.102, 10.388, 10.955], [7.932, 7.862, 11.507], [3.772, 5.579, 12.02], [0.524, 9.231, 5.364], [6.678, 8.835, 11.27], [4.933, 9.999, 13.444], [1.271, 3.549, 13.398], [8.339, 3.732, 8.31], [2.635, 2.842, 12.926], [3.242, 3.494, 8.497], [4.696, 9.592, 7.053], [5.389, 7.23, 6.284], [7.774, 2.646, 5.934], [4.857, 0.524, 6.352], [4.173, 8.086, 6.961], [8.147, 5.33, 10.494], [3.883, 7.493, 8.455], [3.593, 0.827, 5.368], [8.633, 3.835, 9.922], [7.3, 6.567, 14.252], [8.937, 6.616, 11.122], [1.544, 5.079, 7.322], [6.196, 0.616, 5.454], [4.446, 0.495, 12.236], [3.527, 3.962, 12.139], [9.983, 7.292, 10.063], [0.556, 6.672, 5.596], [9.256, 0.546, 9.705], [2.457, 6.372, 12.535], [10.387, 0.167, 5.721], [2.803, 8.039, 6.1], [2.924, 4.26, 7.092], [8.194, 1.094, 10.814], [10.269, 0.291, 7.332], [4.98, 3.29, 19.573], [8.388, 1.469, 20.055], [6.024, 5.04, 21.019], [5.197, 2.98, 16.455], [1.749, 6.787, 21.996], [4.983, 6.794, 19.523], [2.52, 7.013, 16.436], [1.578, 6.718, 18.19], [0.174, 3.372, 15.172], [7.072, 3.252, 15.902], [1.802, 10.028, 16.258], [8.446, 8.473, 20.035], [9.434, 1.538, 21.774], [7.561, 10.181, 18.369], [0.542, 8.57, 18.789], [6.022, 1.54, 21.026], [8.22, 3.288, 22.12], [3.078, 8.538, 21.957], [6.912, 6.792, 20.401], [6.361, 3.92, 14.077], [0.484, 8.29, 14.156], [1.749, 10.284, 21.999], [4.022, 8.548, 20.114], [6.912, 3.289, 20.401], [1.477, 10.297, 18.297], [8.218, 6.782, 22.116], [7.541, 6.868, 18.285], [10.065, 6.731, 17.5], [9.911, 10.223, 17.231], [4.373, 10.635, 16.592], [9.436, 5.038, 21.761], [3.697, 9.127, 14.109], [9.056, 5.0, 18.081], [3.074, 1.536, 21.947], [-0.003, 3.28, 21.057], [8.76, 2.688, 14.424], [6.912, 10.29, 20.404], [8.409, 5.111, 20.017], [2.496, 6.816, 20.107], [8.218, 10.284, 22.127], [-0.004, 6.786, 21.06], [-0.004, 10.284, 21.069], [6.022, 8.54, 21.028], [0.709, 5.033, 22.834], [3.985, 5.038, 20.066], [4.017, 1.548, 20.118], [3.649, 1.889, 16.191], [1.487, 3.24, 18.312], [6.892, 6.947, 16.32], [2.5, 3.26, 20.147], [9.434, 8.538, 21.769], [9.1, 8.472, 18.082], [3.076, 5.04, 21.946], [3.081, 8.712, 18.256], [0.392, 1.52, 18.714], [4.98, 10.305, 19.589], [9.869, 3.239, 17.101], [7.66, 3.256, 18.42], [3.579, 8.77, 16.225], [2.963, 1.632, 18.196], [0.709, 1.538, 22.843], [8.835, 1.46, 18.066], [8.664, 10.316, 14.268], [2.976, 4.991, 18.232], [1.897, 3.108, 16.293], [1.748, 3.285, 21.994], [0.708, 8.532, 22.841], [10.474, 5.232, 14.853], [-0.068, 9.765, 15.264], [7.871, 5.027, 16.399], [0.493, 4.917, 18.791], [2.49, 10.343, 20.137], [2.119, 8.333, 12.9], [9.143, 1.257, 12.149], [0.409, 2.086, 10.956], [7.636, 1.427, 16.443], [5.379, 2.201, 13.45], [8.541, 8.201, 15.951], [9.418, 6.814, 14.396], [3.675, 5.427, 16.487], [6.338, 10.412, 16.451], [0.225, 1.155, 14.42], [7.456, 8.887, 14.009], [5.827, 0.401, 14.421], [2.138, 1.689, 11.886], [0.807, 5.383, 12.948]]}, "run_times": ["melt and quench of 2 cells with the learned potential PET-MAD, 64 runs (158 atoms): 2,810 to 4,881 s each on 4 vCPUs (AMD EPYC, Intel Xeon).", "r²SCAN relaxation, 128 runs (158 atoms): 86 to 916 s each on 16 vCPUs (AMD EPYC, Intel Xeon).", "HSE06 single point, 4 runs (158 atoms): 367 to 1,049 s each on 16 vCPUs (AMD EPYC, Intel Xeon)."]}